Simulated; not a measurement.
{"series": "A molecule breaks one of its bonds on a bare surface (the surface: bare anatase TiO₂(001))", "what_changes": "the etchant", "about": "These values are gathered from the members' own records, and the series may have further members that aren't given here. A pair of members is compared in the methods that have both. The methods disagree on it if two put it in opposite orders, each by more than any stated margin, and it's otherwise too close to tell if one is within that margin. Signs are counted likewise. A percentage is null where the mean size is within the margin. Agreement between methods doesn't show that they're right.", "quantities": [{"quantity": "the barrier from the lowest earlier minimum on the surface to the saddle, in eV", "methods_and_checks": ["Plane-wave PAW DFT on slabs in the DFT code, with no zero-point terms. A learned potential proposed the structures, r²SCAN+rVV10 converged them, and any other method is a single point on those. This sort of step hasn't been checked against measurements. Where 17 saddles from the same search were set against experiments, mostly for small molecules on silicon and metals, r²SCAN+rVV10's energy from the gas was off by 0.38 eV on average (70% of their mean size), and too low in 16. RPBE has no dispersion term, so can put a state that dispersion binds, as it does a large adsorbed molecule, far too high. The methods' agreement is therefore also counted without it."], "members": [{"member": "Br₂", "note": "No saddle was found, and the barrier is unknown."}, {"member": "CCl₄", "note": "Its own record lists a doubt. Its saddle is very loose, or another motion's. Its path leads to CCl₃ (near the surface, with no covalent bond to it) + Cl (on 1 Ti), in a form 3.01 eV above the lowest product found in r²SCAN+rVV10. The barrier to that one wasn't calculated.", "r²SCAN+rVV10": 0.89, "HSE06-D3(BJ)": 0.84, "rev-vdW-DF2": 0.85, "RPBE": 0.58}, {"member": "CF₃I", "note": "Its own record lists a doubt.", "r²SCAN+rVV10": 1.78, "HSE06-D3(BJ)": 2.03, "rev-vdW-DF2": 1.76, "RPBE": 1.89, "ωB97M-V": 2.14}, {"member": "CF₄", "note": "Its own record lists a doubt. Past the saddle a second C–F bond parts too, which leaves COF₂. At the saddle O101–C109 is 1.97 Å and the angle O101–C109–F110 is 173°, so O101 attacks from behind the bond. ", "r²SCAN+rVV10": 1.43, "HSE06-D3(BJ)": 1.65, "rev-vdW-DF2": 1.51, "RPBE": 1.97, "ωB97M-V": 1.62}, {"member": "CHF₃", "note": "Its own record lists a doubt. Its path starts after some of the surface's atoms have changed their bonds, whose barrier wasn't calculated. At its highest saddle the molecule is also losing an H, so that isn't the saddle of the named bond's plain splitting. Its path leads to CF₂ (near the surface, with no covalent bond to it) + F (on 1 Ti) + H (on 1 O), in a form 2.54 eV above the lowest product found in r²SCAN+rVV10. The barrier to that one wasn't calculated.", "r²SCAN+rVV10": 0.66, "HSE06-D3(BJ)": 0.71, "rev-vdW-DF2": 0.59, "RPBE": 0.5, "ωB97M-V": 0.8}, {"member": "CH₂F₂", "note": "Its own record lists a doubt.", "r²SCAN+rVV10": 0.7, "HSE06-D3(BJ)": 0.66, "rev-vdW-DF2": 0.67, "RPBE": 0.59, "ωB97M-V": 0.76}, {"member": "CH₃Cl", "note": "Its own record lists a doubt.", "r²SCAN+rVV10": 0.84, "HSE06-D3(BJ)": 0.87, "rev-vdW-DF2": 0.84, "RPBE": 0.93, "ωB97M-V": 0.99}, {"member": "CH₃F", "note": "Its own record lists a doubt. By intermediate 1, before the gas splits, the slab's own bonds have changed (Ti91–O101 parted). The barrier counts from after the slab's change. At the saddle O101–C109 is 2.05 Å and the angle O101–C109–F113 is 174°, so O101 attacks from behind the bond. ", "r²SCAN+rVV10": 0.73, "HSE06-D3(BJ)": 0.83, "rev-vdW-DF2": 0.74, "RPBE": 0.9, "ωB97M-V": 0.91}, {"member": "COF₂", "note": "Its own record lists a doubt. Its path starts from an adduct with the surface, whose forming wasn't followed. Its path starts after some of the surface's atoms have changed their bonds, whose barrier wasn't calculated. Its path leads to COF (on 1 O and 1 Ti) + F (on 1 Ti), in a form 0.69 eV above the lowest product found in r²SCAN+rVV10. The barrier to that one wasn't calculated.", "r²SCAN+rVV10": 0.46, "HSE06-D3(BJ)": 0.71, "rev-vdW-DF2": 0.53, "RPBE": 0.91, "ωB97M-V": 0.55}, {"member": "ClF₃", "note": "A path with no barrier was found."}, {"member": "Cl₂", "note": "Its own record lists a doubt. Its path starts after some of the surface's atoms have changed their bonds, whose barrier wasn't calculated.", "r²SCAN+rVV10": 0.06, "HSE06-D3(BJ)": 0.15, "rev-vdW-DF2": 0.04, "RPBE": 0.1, "ωB97M-V": 0.13}, {"member": "F₂", "note": "A path with no barrier was found."}, {"member": "NF₃", "note": "Its own record lists a doubt.", "r²SCAN+rVV10": 0.23, "HSE06-D3(BJ)": 0.57, "rev-vdW-DF2": 0.21, "RPBE": 0.34, "ωB97M-V": 0.59}, {"member": "PF₃", "note": "Other bonds changed too, so its value isn't this step's. Its path starts from an adduct with the surface, whose forming wasn't followed."}, {"member": "SF₄", "note": "A path with no barrier was found."}, {"member": "SF₆", "note": "Its value was withheld."}, {"member": "SOCl₂", "note": "A path with no barrier was found."}], "agreement": {"margin": 0.03, "all methods but RPBE": {"on_each_member's_sign": {"agree": 10, "disagree": 0}, "on_each_pair's_order": {"agree": 38, "disagree": 3, "too_close_to_tell": 4}}, "all methods": {"on_each_member's_sign": {"agree": 10, "disagree": 0}, "on_each_pair's_order": {"agree": 32, "disagree": 8, "too_close_to_tell": 5}}, "HSE06-D3(BJ) against r²SCAN+rVV10": {"on_each_member's_sign": {"agree": 10, "disagree": 0}, "on_each_pair's_order": {"agree": 39, "disagree": 2, "too_close_to_tell": 4}, "mean_difference": 0.124, "mean_absolute_difference_as_percent_of_the_mean_size": 18.3, "mean_absolute_difference_in_changes_between_members_as_percent_of_their_mean_size": 26.9}, "rev-vdW-DF2 against r²SCAN+rVV10": {"on_each_member's_sign": {"agree": 10, "disagree": 0}, "on_each_pair's_order": {"agree": 43, "disagree": 0, "too_close_to_tell": 2}, "mean_difference": -0.004, "mean_absolute_difference_as_percent_of_the_mean_size": 4.6, "mean_absolute_difference_in_changes_between_members_as_percent_of_their_mean_size": 8.9}, "ωB97M-V against r²SCAN+rVV10": {"on_each_member's_sign": {"agree": 9, "disagree": 0}, "on_each_pair's_order": {"agree": 33, "disagree": 2, "too_close_to_tell": 1}, "mean_difference": 0.178, "mean_absolute_difference_as_percent_of_the_mean_size": 23.2, "mean_absolute_difference_in_changes_between_members_as_percent_of_their_mean_size": 20.4}, "RPBE against r²SCAN+rVV10": {"on_each_member's_sign": {"agree": 10, "disagree": 0}, "on_each_pair's_order": {"agree": 34, "disagree": 6, "too_close_to_tell": 5}, "mean_difference": 0.093, "mean_absolute_difference_as_percent_of_the_mean_size": 26.9, "mean_absolute_difference_in_changes_between_members_as_percent_of_their_mean_size": 50.9}}}, {"quantity": "the largest rise on the whole way from the reactants to the products, any desorption included, in eV", "methods_and_checks": ["Plane-wave PAW DFT on slabs in the DFT code, with no zero-point terms. A learned potential proposed the structures, r²SCAN+rVV10 converged them, and any other method is a single point on those. This sort of step hasn't been checked against measurements. Where 17 saddles from the same search were set against experiments, mostly for small molecules on silicon and metals, r²SCAN+rVV10's energy from the gas was off by 0.38 eV on average (70% of their mean size), and too low in 16. RPBE has no dispersion term, so can put a state that dispersion binds, as it does a large adsorbed molecule, far too high. The methods' agreement is therefore also counted without it."], "members": [{"member": "Br₂", "note": "No saddle was found, and the barrier is unknown."}, {"member": "CCl₄", "note": "Its own record lists a doubt. Its saddle is very loose, or another motion's. Its path leads to CCl₃ (near the surface, with no covalent bond to it) + Cl (on 1 Ti), in a form 3.01 eV above the lowest product found in r²SCAN+rVV10. The barrier to that one wasn't calculated.", "r²SCAN+rVV10": 0.89, "HSE06-D3(BJ)": 0.84, "rev-vdW-DF2": 0.85, "RPBE": 0.82}, {"member": "CF₃I", "note": "Its own record lists a doubt.", "r²SCAN+rVV10": 1.78, "HSE06-D3(BJ)": 2.03, "rev-vdW-DF2": 1.76, "RPBE": 1.89, "ωB97M-V": 2.14}, {"member": "CF₄", "note": "Its own record lists a doubt. Past the saddle a second C–F bond parts too, which leaves COF₂. At the saddle O101–C109 is 1.97 Å and the angle O101–C109–F110 is 173°, so O101 attacks from behind the bond. ", "r²SCAN+rVV10": 1.43, "HSE06-D3(BJ)": 1.65, "rev-vdW-DF2": 1.51, "RPBE": 2.18, "ωB97M-V": 1.62}, {"member": "CHF₃", "note": "Its own record lists a doubt. Its path starts after some of the surface's atoms have changed their bonds, whose barrier wasn't calculated. At its highest saddle the molecule is also losing an H, so that isn't the saddle of the named bond's plain splitting. Its path leads to CF₂ (near the surface, with no covalent bond to it) + F (on 1 Ti) + H (on 1 O), in a form 2.54 eV above the lowest product found in r²SCAN+rVV10. The barrier to that one wasn't calculated.", "r²SCAN+rVV10": 0.66, "HSE06-D3(BJ)": 0.71, "rev-vdW-DF2": 0.59, "RPBE": 0.6, "ωB97M-V": 0.8}, {"member": "CH₂F₂", "note": "Its own record lists a doubt.", "r²SCAN+rVV10": 0.7, "HSE06-D3(BJ)": 0.66, "rev-vdW-DF2": 0.67, "RPBE": 0.77, "ωB97M-V": 0.76}, {"member": "CH₃Cl", "note": "Its own record lists a doubt.", "r²SCAN+rVV10": 0.84, "HSE06-D3(BJ)": 0.87, "rev-vdW-DF2": 0.84, "RPBE": 0.93, "ωB97M-V": 0.99}, {"member": "CH₃F", "note": "Its own record lists a doubt. By intermediate 1, before the gas splits, the slab's own bonds have changed (Ti91–O101 parted). At the saddle O101–C109 is 2.05 Å and the angle O101–C109–F113 is 174°, so O101 attacks from behind the bond. ", "r²SCAN+rVV10": 0.73, "HSE06-D3(BJ)": 0.83, "rev-vdW-DF2": 0.74, "RPBE": 0.9, "ωB97M-V": 0.91}, {"member": "COF₂", "note": "Its own record lists a doubt. Its path starts from an adduct with the surface, whose forming wasn't followed. Its path starts after some of the surface's atoms have changed their bonds, whose barrier wasn't calculated. Its path leads to COF (on 1 O and 1 Ti) + F (on 1 Ti), in a form 0.69 eV above the lowest product found in r²SCAN+rVV10. The barrier to that one wasn't calculated.", "r²SCAN+rVV10": 0.46, "HSE06-D3(BJ)": 0.71, "rev-vdW-DF2": 0.53, "RPBE": 0.91, "ωB97M-V": 0.55}, {"member": "ClF₃", "note": "No saddle was found. Its own record lists a doubt.", "r²SCAN+rVV10": 0.0}, {"member": "Cl₂", "note": "Its own record lists a doubt. Its path starts after some of the surface's atoms have changed their bonds, whose barrier wasn't calculated.", "r²SCAN+rVV10": 0.06, "HSE06-D3(BJ)": 0.15, "rev-vdW-DF2": 0.04, "RPBE": 0.1, "ωB97M-V": 0.13}, {"member": "F₂", "note": "No saddle was found. Its own record lists a doubt.", "r²SCAN+rVV10": 0.0}, {"member": "NF₃", "note": "Its own record lists a doubt.", "r²SCAN+rVV10": 0.23, "HSE06-D3(BJ)": 0.57, "rev-vdW-DF2": 0.21, "RPBE": 0.57, "ωB97M-V": 0.59}, {"member": "PF₃", "note": "Other bonds changed too, so its value isn't this step's. Its path starts from an adduct with the surface, whose forming wasn't followed."}, {"member": "SF₄", "note": "No saddle was found. Its own record lists a doubt.", "r²SCAN+rVV10": 0.0}, {"member": "SF₆", "note": "Its value was withheld."}, {"member": "SOCl₂", "note": "A path with no barrier was found. The rise from the adsorbed complex is unknown."}], "agreement": {"margin": 0.03, "all methods but RPBE": {"on_each_member's_sign": {"agree": 10, "disagree": 0}, "on_each_pair's_order": {"agree": 38, "disagree": 3, "too_close_to_tell": 4}}, "all methods": {"on_each_member's_sign": {"agree": 10, "disagree": 0}, "on_each_pair's_order": {"agree": 32, "disagree": 8, "too_close_to_tell": 5}}, "HSE06-D3(BJ) against r²SCAN+rVV10": {"on_each_member's_sign": {"agree": 10, "disagree": 0}, "on_each_pair's_order": {"agree": 39, "disagree": 2, "too_close_to_tell": 4}, "mean_difference": 0.124, "mean_absolute_difference_as_percent_of_the_mean_size": 18.3, "mean_absolute_difference_in_changes_between_members_as_percent_of_their_mean_size": 26.9}, "rev-vdW-DF2 against r²SCAN+rVV10": {"on_each_member's_sign": {"agree": 10, "disagree": 0}, "on_each_pair's_order": {"agree": 43, "disagree": 0, "too_close_to_tell": 2}, "mean_difference": -0.004, "mean_absolute_difference_as_percent_of_the_mean_size": 4.6, "mean_absolute_difference_in_changes_between_members_as_percent_of_their_mean_size": 8.9}, "ωB97M-V against r²SCAN+rVV10": {"on_each_member's_sign": {"agree": 9, "disagree": 0}, "on_each_pair's_order": {"agree": 33, "disagree": 2, "too_close_to_tell": 1}, "mean_difference": 0.178, "mean_absolute_difference_as_percent_of_the_mean_size": 23.2, "mean_absolute_difference_in_changes_between_members_as_percent_of_their_mean_size": 20.4}, "RPBE against r²SCAN+rVV10": {"on_each_member's_sign": {"agree": 10, "disagree": 0}, "on_each_pair's_order": {"agree": 34, "disagree": 6, "too_close_to_tell": 5}, "mean_difference": 0.189, "mean_absolute_difference_as_percent_of_the_mean_size": 27.6, "mean_absolute_difference_in_changes_between_members_as_percent_of_their_mean_size": 48.0}}}, {"quantity": "the saddle's energy from the gas, in eV", "methods_and_checks": ["Plane-wave PAW DFT on slabs in the DFT code, with no zero-point terms. A learned potential proposed the structures, r²SCAN+rVV10 converged them, and any other method is a single point on those. This sort of step hasn't been checked against measurements. Where 17 saddles from the same search were set against experiments, mostly for small molecules on silicon and metals, r²SCAN+rVV10's energy from the gas was off by 0.38 eV on average (70% of their mean size), and too low in 16. RPBE has no dispersion term, so can put a state that dispersion binds, as it does a large adsorbed molecule, far too high. The methods' agreement is therefore also counted without it."], "members": [{"member": "Br₂", "note": "No saddle was found, and the barrier is unknown."}, {"member": "CCl₄", "note": "Its own record lists a doubt. Its saddle is very loose, or another motion's. Its path leads to CCl₃ (near the surface, with no covalent bond to it) + Cl (on 1 Ti), in a form 3.01 eV above the lowest product found in r²SCAN+rVV10. The barrier to that one wasn't calculated.", "r²SCAN+rVV10": 0.29, "HSE06-D3(BJ)": 0.15, "rev-vdW-DF2": 0.37, "RPBE": 0.82}, {"member": "CF₃I", "note": "Its own record lists a doubt.", "r²SCAN+rVV10": 0.91, "HSE06-D3(BJ)": 0.97, "rev-vdW-DF2": 1.0, "RPBE": 1.59, "ωB97M-V": 1.36}, {"member": "CF₄", "note": "Its own record lists a doubt. Past the saddle a second C–F bond parts too, which leaves COF₂. At the saddle O101–C109 is 1.97 Å and the angle O101–C109–F110 is 173°, so O101 attacks from behind the bond. ", "r²SCAN+rVV10": 1.16, "HSE06-D3(BJ)": 1.46, "rev-vdW-DF2": 1.37, "RPBE": 2.18, "ωB97M-V": 1.38}, {"member": "CHF₃", "note": "Its own record lists a doubt. Its path starts after some of the surface's atoms have changed their bonds, whose barrier wasn't calculated. At its highest saddle the molecule is also losing an H, so that isn't the saddle of the named bond's plain splitting. Its path leads to CF₂ (near the surface, with no covalent bond to it) + F (on 1 Ti) + H (on 1 O), in a form 2.54 eV above the lowest product found in r²SCAN+rVV10. The barrier to that one wasn't calculated.", "r²SCAN+rVV10": 0.07, "HSE06-D3(BJ)": 0.16, "rev-vdW-DF2": 0.21, "RPBE": 0.6, "ωB97M-V": 0.18}, {"member": "CH₂F₂", "note": "Its own record lists a doubt.", "r²SCAN+rVV10": -0.02, "HSE06-D3(BJ)": 0.09, "rev-vdW-DF2": 0.18, "RPBE": 0.77, "ωB97M-V": 0.06}, {"member": "CH₃Cl", "note": "Its own record lists a doubt.", "r²SCAN+rVV10": 0.21, "HSE06-D3(BJ)": 0.24, "rev-vdW-DF2": 0.33, "RPBE": 0.95, "ωB97M-V": 0.4}, {"member": "CH₃F", "note": "Its own record lists a doubt. By intermediate 1, before the gas splits, the slab's own bonds have changed (Ti91–O101 parted). At the saddle O101–C109 is 2.05 Å and the angle O101–C109–F113 is 174°, so O101 attacks from behind the bond. ", "r²SCAN+rVV10": 0.02, "HSE06-D3(BJ)": 0.08, "rev-vdW-DF2": 0.19, "RPBE": 0.69, "ωB97M-V": 0.15}, {"member": "COF₂", "note": "Its own record lists a doubt. Its path starts from an adduct with the surface, whose forming wasn't followed. Its path starts after some of the surface's atoms have changed their bonds, whose barrier wasn't calculated. Its path leads to COF (on 1 O and 1 Ti) + F (on 1 Ti), in a form 0.69 eV above the lowest product found in r²SCAN+rVV10. The barrier to that one wasn't calculated.", "r²SCAN+rVV10": -2.06, "HSE06-D3(BJ)": -1.92, "rev-vdW-DF2": -1.64, "RPBE": -0.63, "ωB97M-V": -1.93}, {"member": "ClF₃", "note": "A path with no barrier was found."}, {"member": "Cl₂", "note": "Its own record lists a doubt. Its path starts after some of the surface's atoms have changed their bonds, whose barrier wasn't calculated.", "r²SCAN+rVV10": -0.95, "HSE06-D3(BJ)": -0.87, "rev-vdW-DF2": -0.75, "RPBE": -0.05, "ωB97M-V": -0.46}, {"member": "F₂", "note": "A path with no barrier was found."}, {"member": "NF₃", "note": "Its own record lists a doubt.", "r²SCAN+rVV10": -0.15, "HSE06-D3(BJ)": 0.28, "rev-vdW-DF2": -0.02, "RPBE": 0.57, "ωB97M-V": 0.24}, {"member": "PF₃", "note": "Its own record lists a doubt. Its path starts from an adduct with the surface, whose forming wasn't followed. Its path leads to F (on 1 Ti) + PF₂ (on 1 O and 1 Ti), in a form 0.76 eV above the lowest product found in r²SCAN+rVV10. The barrier to that one wasn't calculated.", "r²SCAN+rVV10": -2.14, "HSE06-D3(BJ)": -2.12, "rev-vdW-DF2": -1.77, "RPBE": -0.83, "ωB97M-V": -2.04}, {"member": "SF₄", "note": "A path with no barrier was found."}, {"member": "SF₆", "note": "Its value was withheld."}, {"member": "SOCl₂", "note": "A path with no barrier was found."}], "agreement": {"margin": 0.03, "all methods but RPBE": {"on_each_member's_sign": {"agree": 8, "disagree": 1, "too_close_to_tell": 2}, "on_each_pair's_order": {"agree": 44, "disagree": 6, "too_close_to_tell": 5}}, "all methods": {"on_each_member's_sign": {"agree": 8, "disagree": 1, "too_close_to_tell": 2}, "on_each_pair's_order": {"agree": 44, "disagree": 9, "too_close_to_tell": 2}}, "HSE06-D3(BJ) against r²SCAN+rVV10": {"on_each_member's_sign": {"agree": 8, "disagree": 1, "too_close_to_tell": 2}, "on_each_pair's_order": {"agree": 47, "disagree": 6, "too_close_to_tell": 2}, "mean_difference": 0.107, "mean_absolute_difference_as_percent_of_the_mean_size": 18.3, "mean_absolute_difference_in_changes_between_members_as_percent_of_their_mean_size": 13.5}, "rev-vdW-DF2 against r²SCAN+rVV10": {"on_each_member's_sign": {"agree": 8, "disagree": 0, "too_close_to_tell": 3}, "on_each_pair's_order": {"agree": 52, "disagree": 0, "too_close_to_tell": 3}, "mean_difference": 0.194, "mean_absolute_difference_as_percent_of_the_mean_size": 26.7, "mean_absolute_difference_in_changes_between_members_as_percent_of_their_mean_size": 10.0}, "ωB97M-V against r²SCAN+rVV10": {"on_each_member's_sign": {"agree": 7, "disagree": 1, "too_close_to_tell": 2}, "on_each_pair's_order": {"agree": 40, "disagree": 3, "too_close_to_tell": 2}, "mean_difference": 0.229, "mean_absolute_difference_as_percent_of_the_mean_size": 29.8, "mean_absolute_difference_in_changes_between_members_as_percent_of_their_mean_size": 13.8}, "RPBE against r²SCAN+rVV10": {"on_each_member's_sign": {"agree": 8, "disagree": 1, "too_close_to_tell": 2}, "on_each_pair's_order": {"agree": 50, "disagree": 4, "too_close_to_tell": 1}, "mean_difference": 0.847, "mean_absolute_difference_as_percent_of_the_mean_size": 116.8, "mean_absolute_difference_in_changes_between_members_as_percent_of_their_mean_size": 27.9}}}, {"quantity": "the adsorption energy, in eV", "methods_and_checks": ["Plane-wave PAW DFT on slabs in the DFT code, with no zero-point terms. A learned potential proposed the structures, r²SCAN+rVV10 converged them, and any other method is a single point on those. This sort of step hasn't been checked against measurements. Where 17 saddles from the same search were set against experiments, mostly for small molecules on silicon and metals, r²SCAN+rVV10's energy from the gas was off by 0.38 eV on average (70% of their mean size), and too low in 16. RPBE has no dispersion term, so can put a state that dispersion binds, as it does a large adsorbed molecule, far too high. The methods' agreement is therefore also counted without it."], "members": [{"member": "Br₂", "note": "Its own record lists a doubt.", "r²SCAN+rVV10": -1.03, "HSE06-D3(BJ)": -1.13, "rev-vdW-DF2": -0.93, "RPBE": -0.48, "ωB97M-V": -0.69}, {"member": "CCl₄", "note": "Its own record lists a doubt.", "r²SCAN+rVV10": -0.61, "HSE06-D3(BJ)": -0.69, "rev-vdW-DF2": -0.48, "RPBE": 0.24}, {"member": "CF₃I", "note": "Its own record lists a doubt.", "r²SCAN+rVV10": -0.86, "HSE06-D3(BJ)": -1.07, "rev-vdW-DF2": -0.76, "RPBE": -0.3, "ωB97M-V": -0.78}, {"member": "CF₄", "note": "Its own record lists a doubt.", "r²SCAN+rVV10": -0.27, "HSE06-D3(BJ)": -0.19, "rev-vdW-DF2": -0.15, "RPBE": 0.21, "ωB97M-V": -0.24}, {"member": "CHF₃", "note": "Its own record lists a doubt. Its path starts after some of the surface's atoms have changed their bonds, whose barrier wasn't calculated. At its highest saddle the molecule is also losing an H, so that isn't the saddle of the named bond's plain splitting.", "r²SCAN+rVV10": -0.59, "HSE06-D3(BJ)": -0.56, "rev-vdW-DF2": -0.38, "RPBE": 0.09, "ωB97M-V": -0.62}, {"member": "CH₂F₂", "note": "Its own record lists a doubt.", "r²SCAN+rVV10": -0.73, "HSE06-D3(BJ)": -0.57, "rev-vdW-DF2": -0.49, "RPBE": 0.18, "ωB97M-V": -0.7}, {"member": "CH₃Cl", "note": "Its own record lists a doubt.", "r²SCAN+rVV10": -0.62, "HSE06-D3(BJ)": -0.63, "rev-vdW-DF2": -0.51, "RPBE": 0.02, "ωB97M-V": -0.59}, {"member": "CH₃F", "note": "Its own record lists a doubt. In the adsorbed complex the slab's own bonds have already changed (Ti91–O101 parted), so this value includes that change. The lowest state found without it lies at -0.63 eV in r²SCAN+rVV10, against -0.71 eV.", "r²SCAN+rVV10": -0.71, "HSE06-D3(BJ)": -0.75, "rev-vdW-DF2": -0.55, "RPBE": -0.21, "ωB97M-V": -0.76}, {"member": "COF₂", "note": "Its own record lists a doubt. Its path starts from an adduct with the surface, whose forming wasn't followed. Its path starts after some of the surface's atoms have changed their bonds, whose barrier wasn't calculated. The gas can also bind as an adduct, at -2.53 eV in r²SCAN+rVV10.", "r²SCAN+rVV10": -0.35}, {"member": "NF₃", "note": "Its own record lists a doubt.", "r²SCAN+rVV10": -0.38, "HSE06-D3(BJ)": -0.29, "rev-vdW-DF2": -0.23, "RPBE": 0.23, "ωB97M-V": -0.35}, {"member": "PF₃", "note": "Its own record lists a doubt. Its path starts from an adduct with the surface, whose forming wasn't followed.", "r²SCAN+rVV10": -0.56, "HSE06-D3(BJ)": -0.49, "rev-vdW-DF2": -0.36, "RPBE": 0.33, "ωB97M-V": -0.56}, {"member": "SF₆", "note": "Its own record lists a doubt.", "r²SCAN+rVV10": -0.3, "HSE06-D3(BJ)": -0.26, "rev-vdW-DF2": -0.17, "RPBE": 0.24}, {"member": "SOCl₂", "note": "Its own record lists a doubt.", "r²SCAN+rVV10": -0.69, "HSE06-D3(BJ)": -0.71, "rev-vdW-DF2": -0.49, "RPBE": 0.34, "ωB97M-V": -0.7}], "agreement": {"margin": 0.03, "all methods but RPBE": {"on_each_member's_sign": {"agree": 12, "disagree": 0}, "on_each_pair's_order": {"agree": 46, "disagree": 5, "too_close_to_tell": 15}}, "all methods": {"on_each_member's_sign": {"agree": 3, "disagree": 8, "too_close_to_tell": 1}, "on_each_pair's_order": {"agree": 33, "disagree": 17, "too_close_to_tell": 16}}, "HSE06-D3(BJ) against r²SCAN+rVV10": {"on_each_member's_sign": {"agree": 12, "disagree": 0}, "on_each_pair's_order": {"agree": 53, "disagree": 3, "too_close_to_tell": 10}, "mean_difference": 0.000833, "mean_absolute_difference_as_percent_of_the_mean_size": 12.7, "mean_absolute_difference_in_changes_between_members_as_percent_of_their_mean_size": 45.4}, "rev-vdW-DF2 against r²SCAN+rVV10": {"on_each_member's_sign": {"agree": 12, "disagree": 0}, "on_each_pair's_order": {"agree": 54, "disagree": 0, "too_close_to_tell": 12}, "mean_difference": 0.154, "mean_absolute_difference_as_percent_of_the_mean_size": 25.2, "mean_absolute_difference_in_changes_between_members_as_percent_of_their_mean_size": 21.7}, "ωB97M-V against r²SCAN+rVV10": {"on_each_member's_sign": {"agree": 10, "disagree": 0}, "on_each_pair's_order": {"agree": 34, "disagree": 2, "too_close_to_tell": 9}, "mean_difference": 0.045, "mean_absolute_difference_as_percent_of_the_mean_size": 9.8, "mean_absolute_difference_in_changes_between_members_as_percent_of_their_mean_size": 39.8}, "RPBE against r²SCAN+rVV10": {"on_each_member's_sign": {"agree": 3, "disagree": 8, "too_close_to_tell": 1}, "on_each_pair's_order": {"agree": 41, "disagree": 11, "too_close_to_tell": 14}, "mean_difference": 0.687, "mean_absolute_difference_as_percent_of_the_mean_size": 112.1, "mean_absolute_difference_in_changes_between_members_as_percent_of_their_mean_size": 83.3}}}, {"quantity": "the reaction energy, in eV", "methods_and_checks": ["Plane-wave PAW DFT on slabs in the DFT code, with no zero-point terms. A learned potential proposed the structures, r²SCAN+rVV10 converged them, and any other method is a single point on those. This sort of step hasn't been checked against measurements. Where 17 saddles from the same search were set against experiments, mostly for small molecules on silicon and metals, r²SCAN+rVV10's energy from the gas was off by 0.38 eV on average (70% of their mean size), and too low in 16. RPBE has no dispersion term, so can put a state that dispersion binds, as it does a large adsorbed molecule, far too high. The methods' agreement is therefore also counted without it. A member's note names its product. In a plain one just one of the gas's bonds has parted, no halogen has taken the site of one of the surface's anions, and no two of those have bonded. A product that has reacted further can lie far lower, and so doesn't compare with plain ones."], "members": [{"member": "Br₂", "note": "Its own record lists a doubt. It's to the lowest product found. The lowest product also has Ti91–O101 parted, which its energy includes. The lowest product found is 2 Br.", "r²SCAN+rVV10": -1.06, "HSE06-D3(BJ)": -1.22, "rev-vdW-DF2": -0.78, "RPBE": -0.2, "ωB97M-V": -0.94}, {"member": "CCl₄", "note": "Its own record lists a doubt. Its path ends as CCl₃ (near the surface, with no covalent bond to it) + Cl (on 1 Ti), with the surface's Ti91–O101 and Ti95–O105 parted, where the CCl₃ is held as a cation, with a Bader charge of +0.7. It's to the lowest product found, which is at another bond or site than the path. The path's own is -0.03 eV in r²SCAN+rVV10. The lowest product also has Ti92–O102 and Ti94–O104 parted, which its energy includes. The lowest product found with no other bond of the gas parted is CCl₃ (on 1 O and 1 Ti) + Cl (on 1 Ti).", "r²SCAN+rVV10": -3.04, "HSE06-D3(BJ)": -3.36, "rev-vdW-DF2": -2.65, "RPBE": -1.96}, {"member": "CF₃I", "note": "Its own record lists a doubt. Its path ends as CF₃ (on 1 O and 1 Ti) + I (on 1 Ti), with the surface's Ti91–O101 parted. At another site the product's fragments didn't hold, but parted further as DFT relaxed them, for a reaction energy of -3.14 eV in r²SCAN+rVV10.", "r²SCAN+rVV10": -2.71, "HSE06-D3(BJ)": -2.87, "rev-vdW-DF2": -2.22, "RPBE": -1.39, "ωB97M-V": -2.63}, {"member": "CF₄", "note": "Its own record lists a doubt. Its path ends as CF₂ (on 1 O) + F (on 1 Ti) + F (on 2 Ti), with the surface's Ti91–O101 parted, where F112 has taken O101's site. That has reacted further, for -2.78 eV in r²SCAN+rVV10, and the value is to the lowest product found that hasn't. The lowest product also has Ti91–O101 parted, which its energy includes. The lowest product found with no other bond of the gas parted, no halogen in an anion's site and no new bond between anions is CF₃ (on 1 O and 1 Ti) + F (on 1 Ti).", "r²SCAN+rVV10": -2.69, "HSE06-D3(BJ)": -2.61, "rev-vdW-DF2": -2.36, "RPBE": -1.79, "ωB97M-V": -2.62}, {"member": "CHF₃", "note": "Its own record lists a doubt. Its path starts after some of the surface's atoms have changed their bonds, whose barrier wasn't calculated. At its highest saddle the molecule is also losing an H, so that isn't the saddle of the named bond's plain splitting. Its path ends as CF₂ (near the surface, with no covalent bond to it) + F (on 1 Ti) + H (on 1 O), with the surface's Ti91–O101 parted. It's to the lowest product found, which is at another bond or site than the path. The path's own is -0.10 eV in r²SCAN+rVV10. The lowest product also has Ti91–O101 parted, which its energy includes. The lowest product found with no other bond of the gas parted is CHF₂ (on 1 O and 1 Ti) + F (on 1 Ti). At another site the product's fragments didn't hold, but parted further as DFT relaxed them, for a reaction energy of -3.52 eV in r²SCAN+rVV10.", "r²SCAN+rVV10": -2.65, "HSE06-D3(BJ)": -2.54, "rev-vdW-DF2": -2.32, "RPBE": -1.73, "ωB97M-V": -2.55}, {"member": "CH₂F₂", "note": "Its own record lists a doubt. Its path ends as CH₂ (on 2 O) + 2 F (each on 1 Ti), with the surface's Ti91–O101 and Ti94–O104 parted. That has reacted further, for -4.45 eV in r²SCAN+rVV10, and the value is to the lowest product found that hasn't. The lowest product also has Ti91–O100 parted, which its energy includes. The lowest product found with no other bond of the gas parted is CH₂F (on 1 O and 1 Ti) + F (on 1 Ti).", "r²SCAN+rVV10": -2.91, "HSE06-D3(BJ)": -2.8, "rev-vdW-DF2": -2.55, "RPBE": -1.89, "ωB97M-V": -2.8}, {"member": "CH₃Cl", "note": "Its own record lists a doubt. Its path ends as CH₃ (on 1 O) + Cl (on 1 Ti), with the surface's Ti97–O107 parted. It's to the lowest product found, which is at another bond or site than the path. The path's own is -1.49 eV in r²SCAN+rVV10. The lowest product also has Ti91–O101 parted, which its energy includes. The lowest product found with no other bond of the gas parted is another form of CH₃ (on 1 O) + Cl (on 1 Ti).", "r²SCAN+rVV10": -1.98, "HSE06-D3(BJ)": -2.13, "rev-vdW-DF2": -1.74, "RPBE": -1.22, "ωB97M-V": -1.9}, {"member": "CH₃F", "note": "Its own record lists a doubt. Its path ends as CH₃ (on 1 O) + F (on 1 Ti), with the surface's Ti91–O101 parted. It's to the lowest product found. The path's own is -2.55 eV in r²SCAN+rVV10. The lowest product also has Ti91–O101 parted, which its energy includes. r²SCAN+rVV10 chose that product, and in RPBE the record's other one is lower. The lowest product found with no other bond of the gas parted is another form of CH₃ (on 1 O) + F (on 1 Ti).", "r²SCAN+rVV10": -2.58, "HSE06-D3(BJ)": -2.64, "rev-vdW-DF2": -2.34, "RPBE": -1.95, "ωB97M-V": -2.51}, {"member": "COF₂", "note": "Its own record lists a doubt. Its path starts from an adduct with the surface, whose forming wasn't followed. Its path starts after some of the surface's atoms have changed their bonds, whose barrier wasn't calculated. Its path ends as COF (on 1 O and 1 Ti) + F (on 1 Ti). It's to the lowest product found, which is at another bond or site than the path. The path's own is -3.08 eV in r²SCAN+rVV10. The lowest product also has Ti96–O103 and Ti98–O108 parted, which its energy includes. The lowest product found with no other bond of the gas parted is another form of COF (on 1 O and 1 Ti) + F (on 1 Ti).", "r²SCAN+rVV10": -3.77, "HSE06-D3(BJ)": -3.97, "rev-vdW-DF2": -3.4, "RPBE": -3.02, "ωB97M-V": -3.8}, {"member": "ClF₃", "note": "Its own record lists a doubt. Its path ends as ClF (near the surface, with no covalent bond to it) + 2 F (each on 1 Ti), with the surface's O89–O101 formed, and Ti91–O101 parted. It's to the lowest product found, which is at another bond or site than the path. The lowest product also has Ti98–O108 parted, which its energy includes. The lowest product found with no other bond of the gas parted, no halogen in an anion's site and no new bond between anions is ClF₂ (on 1 O and 2 Ti) + F (on 1 Ti).", "r²SCAN+rVV10": -4.19, "HSE06-D3(BJ)": -4.22, "rev-vdW-DF2": -3.67, "RPBE": -2.9, "ωB97M-V": -4.18}, {"member": "Cl₂", "note": "Its own record lists a doubt. Its path starts after some of the surface's atoms have changed their bonds, whose barrier wasn't calculated. Its path ends as Cl (on 1 O and 1 Ti) + Cl (on 1 Ti), with the surface's Ti91–O101 parted. It's to the lowest product found, which is at another bond or site than the path. The path's own is -1.28 eV in r²SCAN+rVV10. The lowest product also has Ti91–O100 parted, which its energy includes. The lowest product found is Cl (on 1 O) + Cl (on 1 Ti).", "r²SCAN+rVV10": -1.46, "HSE06-D3(BJ)": -1.56, "rev-vdW-DF2": -1.18, "RPBE": -0.66, "ωB97M-V": -1.33}, {"member": "F₂", "note": "Its own record lists a doubt. Its path ends as F (on 1 O and 2 Ti) + F (on 1 Ti), with the surface's Ti91–O101 parted. It's to the lowest product found, which is at another bond or site than the path. The path's own is -3.67 eV in r²SCAN+rVV10. The lowest product also has Ti91–O100 parted, which its energy includes. The lowest product found with no halogen in an anion's site and no new bond between anions is 2 F (each on 1 Ti), which leaves two unpaired electrons on the surface's anions. DFT also met a lower product, in which the surface's O87 and O103 have bonded, for a reaction energy of -4.83 eV in r²SCAN+rVV10.", "r²SCAN+rVV10": -4.47, "HSE06-D3(BJ)": -4.34, "rev-vdW-DF2": -3.68, "RPBE": -3.44, "ωB97M-V": -4.12}, {"member": "NF₃", "note": "Its own record lists a doubt. Its path ends as 2 F (each on 1 Ti) + NF (on 1 O), with the surface's Ti91–O101 and Ti94–O104 parted. That has reacted further, for -4.96 eV in r²SCAN+rVV10, and the value is to the lowest product found that hasn't. The lowest product also has Ti91–O100 parted, which its energy includes. The lowest product found with no other bond of the gas parted is F (on 1 Ti) + NF₂ (on 1 O).", "r²SCAN+rVV10": -3.09, "HSE06-D3(BJ)": -3.01, "rev-vdW-DF2": -2.83, "RPBE": -2.34, "ωB97M-V": -2.92}, {"member": "PF₃", "note": "Its own record lists a doubt. Its path starts from an adduct with the surface, whose forming wasn't followed. Its path ends as F (on 1 Ti) + PF₂ (on 1 O and 1 Ti). It's to the lowest product found, which is at another bond or site than the path. The path's own is -2.16 eV in r²SCAN+rVV10. The lowest product also has Ti92–O102 and Ti94–O104 parted, which its energy includes. The lowest product found with no other bond of the gas parted is another form of F (on 1 Ti) + PF₂ (on 1 O and 1 Ti).", "r²SCAN+rVV10": -2.93, "HSE06-D3(BJ)": -3.25, "rev-vdW-DF2": -2.5, "RPBE": -2.11, "ωB97M-V": -2.85}, {"member": "SF₄", "note": "Its own record lists a doubt. Its path ends as F (on 1 Ti) + SF₃ (on 1 O), with the surface's Ti91–O101 parted. It's to the lowest product found, which is at another bond or site than the path. The path's own is -2.49 eV in r²SCAN+rVV10. The lowest product also has Ti91–O101 parted, which its energy includes. The lowest product found with no other bond of the gas parted is F (on 1 Ti) + SF₃ (on 1 O and 2 Ti). At another site the product's fragments didn't hold, but parted further as DFT relaxed them, for a reaction energy of -4.69 eV in r²SCAN+rVV10. Off the path, one of the potential's adsorbed complexes fell in DFT to 2 F (each on 1 Ti) + SF₂ (on 1 O), for a lower reaction energy, of -4.69 eV in r²SCAN+rVV10, which includes any change in the surface's own bonds.", "r²SCAN+rVV10": -4.08, "HSE06-D3(BJ)": -4.15, "rev-vdW-DF2": -3.6, "RPBE": -2.81, "ωB97M-V": -4.07}, {"member": "SF₆", "note": "Its own record lists a doubt. Its path ends as 3 F (each on 1 Ti) + SF₃ (near the surface, with no covalent bond to it), with the surface's Ti97–O107 parted, where the SF₃ is held as a cation, with a Bader charge of +0.7. It's to the lowest product found, which is at another bond or site than the path. The path's own is -0.71 eV in r²SCAN+rVV10. The lowest product also has Ti97–O107 parted, which its energy includes. The lowest product found with no other bond of the gas parted is F (on 1 Ti) + SF₅ (on 1 O and 2 Ti).", "r²SCAN+rVV10": -2.75, "HSE06-D3(BJ)": -2.82, "rev-vdW-DF2": -2.37, "RPBE": -1.52}, {"member": "SOCl₂", "note": "Its own record lists a doubt. Its path ends as Cl (on 1 Ti) + SOCl (on 1 O and 1 Ti). It's to the lowest product found, which is at another bond or site than the path. The path's own is -2.60 eV in r²SCAN+rVV10. The lowest product also has Ti93–O100 and Ti94–O104 parted, which its energy includes. The lowest product found with no other bond of the gas parted is another form of Cl (on 1 Ti) + SOCl (on 1 O and 1 Ti).", "r²SCAN+rVV10": -3.19, "HSE06-D3(BJ)": -3.69, "rev-vdW-DF2": -2.71, "RPBE": -2.03, "ωB97M-V": -3.42}], "agreement": {"margin": 0.03, "all methods but RPBE": {"on_each_member's_sign": {"agree": 17, "disagree": 0}, "on_each_pair's_order": {"agree": 121, "disagree": 11, "too_close_to_tell": 4}}, "all methods": {"on_each_member's_sign": {"agree": 17, "disagree": 0}, "on_each_pair's_order": {"agree": 114, "disagree": 20, "too_close_to_tell": 2}}, "HSE06-D3(BJ) against r²SCAN+rVV10": {"on_each_member's_sign": {"agree": 17, "disagree": 0}, "on_each_pair's_order": {"agree": 127, "disagree": 5, "too_close_to_tell": 4}, "mean_difference": -0.0959, "mean_absolute_difference_as_percent_of_the_mean_size": 5.3, "mean_absolute_difference_in_changes_between_members_as_percent_of_their_mean_size": 19.7}, "rev-vdW-DF2 against r²SCAN+rVV10": {"on_each_member's_sign": {"agree": 17, "disagree": 0}, "on_each_pair's_order": {"agree": 126, "disagree": 3, "too_close_to_tell": 7}, "mean_difference": 0.391, "mean_absolute_difference_as_percent_of_the_mean_size": 13.4, "mean_absolute_difference_in_changes_between_members_as_percent_of_their_mean_size": 14.4}, "ωB97M-V against r²SCAN+rVV10": {"on_each_member's_sign": {"agree": 15, "disagree": 0}, "on_each_pair's_order": {"agree": 102, "disagree": 1, "too_close_to_tell": 2}, "mean_difference": 0.0747, "mean_absolute_difference_as_percent_of_the_mean_size": 3.7, "mean_absolute_difference_in_changes_between_members_as_percent_of_their_mean_size": 11.1}, "RPBE against r²SCAN+rVV10": {"on_each_member's_sign": {"agree": 17, "disagree": 0}, "on_each_pair's_order": {"agree": 120, "disagree": 13, "too_close_to_tell": 3}, "mean_difference": 0.976, "mean_absolute_difference_as_percent_of_the_mean_size": 33.5, "mean_absolute_difference_in_changes_between_members_as_percent_of_their_mean_size": 25.2}}}]}